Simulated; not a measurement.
{"formula": "Li2WO3(TeO3)", "space_group": "P2_1/c", "property": "phonon spectrum", "method": {"name": "harmonic phonons by finite displacements in r²SCAN", "program": "The DFT code for the forces and phonopy 4.13 for the interpolation, with our own scripts for the force constants and sums", "known_error": "In our tests of r²SCAN on insulators without moments, the highest optical frequency at Γ, without any longitudinal shift, was typically 1.3% from the measured one (91 crystals) and the entropy at 298 K 1.2% (62), with nine in ten within about 6 and 4%, but one soft polar mode was 30% too low."}, "notes": ["The force constants are from frozen waves at 8 distinct wavevectors, on a superlattice that is at least 10 Å across.", "The LO–TO splitting is from Born charges and ε∞ found by perturbation theory with r²SCAN.", "The optical frequencies at Γ are without the shift of the longitudinal modes.", "The sums over the modes are given whether or not the crystal survives to each temperature, and leave out anharmonicity and thermal expansion.", "An instability between the calculated wavevectors could be missed, as could a weak one to a uniform strain.", "The Debye temperature is that of a Debye spectrum with the same mean frequency, and can lie far from the usual one, which rests on the sound waves.", "The dispersion's lines are in the reciprocal axes of the conventional cell, and run from Γ up to the wave that doubles the primitive cell. A point with * is interpolated, which is least sure for the lowest branches, and can make a real mode imaginary. At ζ = 0 the longitudinal modes have their shift for that direction. Only the lowest and the highest modes are listed, and … stands for the rest.", "Wavevectors q are in the reciprocal axes of the conventional cell.", "The values leave out spin–orbit coupling.", "The remaining notes are on the crystal's structure and ground state.", "In a wide-gap oxide of Ti, V, Nb, Ta, Mo or W, the gap in r²SCAN is typically 0 to 15% below the measured edge of absorption, by our tests.", "With spin–orbit coupling a gap in r²SCAN is usually too narrow, so it needn't be nearer the real one than the gap without."], "caution": "The crystal's structure or ground state is in some doubt; see the notes after the results.", "structure": {"cell": {"a": 5.39, "b": 12.977, "c": 8.507, "beta": 124.83}, "sites": [["Li", "4e", 0.0423, 0.0674, 0.2391], ["Li", "4e", 0.262, 0.1449, 0.0192], ["W", "4e", 0.4756, 0.0926, 0.7567], ["Te", "4e", 0.1805, 0.7041, 0.932], ["O", "4e", 0.1582, 0.0564, 0.7629], ["O", "4e", 0.1928, 0.6924, 0.7092], ["O", "4e", 0.2214, 0.2486, 0.6917], ["O", "4e", 0.3058, 0.0211, 0.1622], ["O", "4e", 0.314, 0.0928, 0.5087], ["O", "4e", 0.3299, 0.6569, 0.4678]], "relaxed_in": "r²SCAN", "starting_structure": "a measured one from the Crystallography Open Database"}, "values": {"has_imaginary_modes": false, "highest_frequency_cm-1": 961, "optical_frequencies_at_gamma_cm-1": [52, 57, 60, 70, 74, 80, 81, 87, 89, 103, 104, 115, 120, 126, 134, 139, 147, 149, 152, 155, 161, 161, 165, 167, 176, 178, 184, 196, 198, 202, 204, 210, 213, 233, 242, 246, 253, 255, 260, 265, 267, 278, 279, 282, 283, 295, 298, 301, 304, 307, 308, 318, 320, 329, 329, 332, 338, 345, 346, 348, 349, 351, 371, 371, 375, 376, 376, 381, 389, 389, 390, 392, 412, 412, 413, 418, 422, 428, 431, 433, 436, 438, 444, 455, 459, 469, 477, 478, 485, 506, 506, 512, 531, 600, 603, 613, 628, 643, 648, 656, 685, 695, 696, 724, 735, 787, 789, 805, 806, 868, 870, 872, 889, 938, 940, 944, 957], "highest_longitudinal_frequency_at_gamma_cm-1": 961, "frequencies_at_zone_boundary_cm-1": {"q = (0, 1/2, 0)": [30, 30, 34, 34, 44, 44, 70, 70, 84, 84, 93, 93, 103, 103, 118, 118, 132, 132, 145, 145, 149, 149, 156, 156, 165, 165, 177, 177, 179, 179, 192, 192, 200, 200, 216, 216, 242, 242, 247, 247, 259, 259, 264, 264, 279, 279, 282, 282, 298, 298, 301, 301, 308, 308, 320, 320, 331, 331, 342, 342, 345, 345, 350, 350, 371, 371, 376, 376, 381, 381, 387, 387, 390, 390, 408, 408, 417, 417, 420, 420, 430, 430, 436, 436, 442, 442, 458, 458, 473, 473, 484, 484, 506, 506, 530, 530, 602, 602, 630, 630, 646, 646, 685, 685, 696, 696, 734, 734, 788, 788, 806, 806, 870, 870, 890, 890, 942, 942, 957, 957], "q = (0, 1/2, 1/2)": [51, 51, 51, 51, 55, 55, 66, 66, 87, 87, 97, 97, 105, 105, 112, 112, 126, 126, 143, 143, 161, 161, 162, 162, 166, 166, 168, 168, 183, 183, 199, 199, 208, 208, 210, 210, 244, 244, 248, 248, 270, 270, 271, 271, 275, 275, 279, 279, 281, 281, 297, 297, 308, 308, 320, 320, 333, 333, 335, 335, 352, 352, 352, 352, 358, 358, 371, 371, 374, 374, 385, 385, 394, 394, 401, 401, 411, 411, 423, 423, 431, 431, 433, 433, 455, 455, 458, 458, 477, 477, 482, 482, 525, 525, 538, 538, 608, 608, 612, 612, 664, 664, 666, 666, 713, 713, 719, 719, 794, 794, 798, 798, 860, 860, 909, 909, 943, 943, 951, 951], "q = (0, 0, 1/2)": [51, 51, 53, 53, 57, 57, 63, 63, 83, 83, 100, 100, 103, 103, 115, 115, 126, 126, 140, 140, 157, 157, 164, 164, 165, 165, 174, 174, 183, 183, 197, 197, 204, 204, 215, 215, 246, 246, 252, 252, 267, 267, 268, 268, 275, 275, 281, 281, 282, 282, 298, 298, 306, 306, 324, 324, 329, 329, 336, 336, 347, 347, 354, 354, 361, 361, 370, 370, 375, 375, 380, 380, 399, 399, 402, 402, 406, 406, 427, 427, 430, 430, 435, 435, 452, 452, 456, 456, 480, 480, 482, 482, 524, 524, 539, 539, 607, 607, 612, 612, 664, 664, 666, 666, 713, 713, 719, 719, 793, 793, 798, 798, 859, 859, 910, 910, 942, 942, 951, 951], "q = (1/2, 0, 1/2)": [56, 56, 68, 68, 72, 72, 77, 77, 90, 90, 105, 105, 110, 110, 120, 120, 128, 128, 134, 134, 144, 144, 149, 149, 164, 164, 168, 168, 169, 169, 175, 175, 190, 190, 209, 209, 244, 244, 252, 252, 255, 255, 261, 261, 283, 283, 293, 293, 299, 299, 302, 302, 311, 311, 318, 318, 324, 324, 342, 342, 350, 350, 355, 355, 362, 362, 368, 368, 377, 377, 385, 385, 401, 401, 414, 414, 415, 415, 420, 420, 435, 435, 441, 441, 445, 445, 450, 450, 475, 475, 492, 492, 514, 514, 517, 517, 611, 611, 622, 622, 662, 662, 679, 679, 712, 712, 715, 715, 806, 806, 856, 856, 868, 868, 875, 875, 938, 938, 944, 944], "q = (1/2, 1/2, 1/2)": [61, 61, 62, 62, 73, 73, 74, 74, 93, 93, 105, 105, 112, 112, 115, 115, 126, 126, 136, 136, 142, 142, 148, 148, 163, 163, 167, 167, 171, 171, 182, 182, 188, 188, 208, 208, 247, 247, 249, 249, 257, 257, 258, 258, 283, 283, 295, 295, 298, 298, 304, 304, 312, 312, 317, 317, 324, 324, 335, 335, 348, 348, 357, 357, 360, 360, 374, 374, 381, 381, 383, 383, 403, 403, 413, 413, 417, 417, 418, 418, 434, 434, 441, 441, 445, 445, 447, 447, 481, 481, 488, 488, 516, 516, 516, 516, 613, 613, 619, 619, 666, 666, 675, 675, 713, 713, 714, 714, 806, 806, 854, 854, 871, 871, 873, 873, 939, 939, 944, 944], "q = (1/2, 0, 0)": [62, 69, 69, 71, 74, 77, 82, 88, 88, 96, 98, 98, 102, 108, 108, 113, 117, 133, 134, 135, 140, 141, 148, 159, 163, 167, 171, 172, 173, 174, 178, 179, 198, 202, 204, 211, 232, 241, 246, 248, 249, 254, 266, 273, 282, 286, 289, 295, 301, 308, 311, 311, 312, 317, 318, 322, 324, 326, 335, 339, 346, 348, 349, 357, 362, 367, 367, 369, 379, 379, 386, 395, 396, 407, 409, 410, 413, 415, 415, 422, 426, 433, 433, 442, 443, 443, 449, 458, 459, 481, 496, 503, 504, 508, 510, 510, 600, 606, 620, 632, 664, 670, 682, 683, 702, 702, 721, 724, 811, 815, 825, 826, 864, 866, 893, 902, 940, 941, 943, 949], "q = (1/2, 1/2, 0)": [64, 64, 73, 73, 78, 78, 83, 83, 92, 92, 96, 96, 106, 106, 112, 112, 125, 125, 134, 134, 139, 139, 149, 149, 167, 167, 170, 170, 178, 178, 185, 185, 193, 193, 211, 211, 234, 234, 247, 247, 253, 253, 270, 270, 284, 284, 290, 290, 306, 306, 312, 312, 314, 314, 319, 319, 321, 321, 338, 338, 343, 343, 358, 358, 361, 361, 370, 370, 384, 384, 391, 391, 401, 401, 412, 412, 413, 413, 417, 417, 429, 429, 433, 433, 442, 442, 455, 455, 472, 472, 500, 500, 507, 507, 510, 510, 602, 602, 626, 626, 670, 670, 680, 680, 702, 702, 722, 722, 813, 813, 826, 826, 864, 864, 898, 898, 940, 940, 947, 947]}, "dispersion_cm-1": {"(ζ, 0, 0)": {"ζ = 0": [0, 0, 0, 52, 57, 60, 70, 74, 80, 86, 87, 89, 103, 104, 115, 120, 125, "…", 910, 938, 940, 944, 957], "ζ = 1/4*": [43, 43, 58, 64, 70, 76, 76, 80, 88, 88, 95, 98, 102, 103, 105, "…", 905, 939, 941, 946, 947], "ζ = 1/2": [62, 69, 69, 71, 74, 77, 82, 87, 88, 96, 98, 98, 102, 108, 108, "…", 902, 940, 941, 943, 949]}, "(0, ζ, 0)": {"ζ = 0": [0, 0, 0, 52, 57, 60, 70, 74, 80, 81, 87, 89, 103, 104, 115, 125, 126, "…", 891, 940, 944, 957, 958], "ζ = 1/4*": [16, 17, 22, 44, 48, 62, 66, 73, 79, 86, 90, 91, 103, 103, 116, "…", 891, 940, 944, 957, 958], "ζ = 1/2": [30, 30, 34, 34, 44, 44, 70, 70, 84, 84, 93, 93, 103, 103, 118, 118, 132, 132, 145, 145, 149, 149, 156, 156, 165, 165, 177, 177, 179, 179, "…", 806, 806, 870, 870, 890, 890, 942, 942, 957, 957]}, "(0, 0, ζ)": {"ζ = 0": [0, 0, 0, 52, 57, 60, 70, 74, 80, 87, 87, 89, 103, 106, 115, 120, 125, "…", 929, 938, 940, 944, 959], "ζ = 1/4*": [28, 31, 40, 53, 56, 57, 60, 73, 83, 91, 92, 94, 103, 104, 112, "…", 920, 939, 943, 946, 956], "ζ = 1/2": [51, 51, 53, 53, 57, 57, 63, 63, 83, 83, 100, 100, 103, 103, 115, 115, 126, 126, 140, 140, 157, 157, 164, 164, 165, 165, 174, 174, 183, 183, "…", 798, 798, 859, 859, 910, 910, 942, 942, 951, 951]}}, "density_of_states": {"bin_width_cm-1": 50, "percent_of_modes": [1, 8, 8, 9, 6, 8, 10, 9, 11, 5, 3, 0, 3, 3, 3, 1, 2, 3, 4, 0]}, "mean_frequency_cm-1": 378, "mean_frequency_by_element_cm-1": {"Li": 349, "W": 191, "Te": 183, "O": 452}, "debye_temperature_of_the_mean_frequency_K": 725, "widest_gap_cm-1": 54, "branch_groups": [{"branches": 96, "range_cm-1": [0, 546], "kinetic_energy_percent": {"O": 52, "Li": 25, "Te": 12, "W": 12}}, {"branches": 12, "range_cm-1": [600, 735], "kinetic_energy_percent": {"O": 92}}, {"branches": 8, "range_cm-1": [787, 929], "kinetic_energy_percent": {"O": 91}}, {"branches": 4, "range_cm-1": [937, 961], "kinetic_energy_percent": {"O": 96}}], "zero_point_energy_meV_per_atom": 70.3, "vibrational_free_energy_meV_per_atom": {"50 K": 70, "100 K": 68, "200 K": 59, "298 K": 42, "600 K": -44, "1000 K": -213}, "vibrational_entropy_J_per_K_mol_atoms": {"50 K": 1.6, "100 K": 5.2, "200 K": 12.9, "298 K": 19.6, "600 K": 34.3, "1000 K": 46.3}, "isochoric_heat_capacity_J_per_K_mol_atoms": {"50 K": 3.1, "100 K": 7.7, "200 K": 14.8, "298 K": 18.6, "600 K": 22.8, "1000 K": 24.1}, "isochoric_specific_heat_at_298_K_J_per_g_K": 0.441, "mean_on_site_force_constant_N_per_m": {"Li": 54, "W": 859, "Te": 445, "O": 250}, "rms_displacement_along_one_axis_at_298_K_Å": {"Li": 0.127, "W": 0.078, "Te": 0.08, "O": 0.103}, "rms_displacement_along_one_axis_at_0_K_Å": {"Li": 0.088, "W": 0.03, "Te": 0.034, "O": 0.06}, "rms_displacement_by_axis_at_298_K_Å": {"Li": {"a": 0.121, "b": 0.128, "c": 0.123}, "W": {"a": 0.071, "b": 0.079, "c": 0.079}, "Te": {"a": 0.073, "b": 0.084, "c": 0.08}, "O": {"a": 0.098, "b": 0.105, "c": 0.102}}}, "ground_state": {"method": "r²SCAN", "program": "dft", "energy_above_hull_meV_per_atom": 0, "magnetic_order": "none"}, "notes_on_the_results": {"notes": ["The zone's boundary is listed only where a wave doubles the cell. The softest mode there has 44% of its kinetic energy on W, 30% on Te and 23% on O, and moves the atoms mostly along a.", "The remaining notes are on the crystal's structure and ground state.", "The ground state's band edges weren't searched for again with spin–orbit coupling, so its gap with that may be too wide."]}, "run_times": {"this_property": ["r²SCAN single point, 272 runs: from 9 s (40 atoms, 32 k-points) to 69 s (80 atoms, 16 k-points) on 16 vCPUs, summing to 2.9 h.", "r²SCAN DFPT permittivity and Born charges with their ground state (40 atoms, 20 k-points, further k-points of its own for the field's response): 31 s on 16 vCPUs (AMD EPYC).", "phonopy, phonon spectrum and thermal properties from given force constants (40 atoms): 14 s on 4 vCPUs (AMD EPYC).", "phonopy, phonon density of states from given force constants (40 atoms): 6 s on 4 vCPUs (AMD EPYC).", "phonopy, phonon dispersion from given force constants (40 atoms): 2 s on 4 vCPUs (AMD EPYC).", "Together these used 46 vCPU-hours."]}}